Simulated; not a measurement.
{"title": "Diffusion of Ti through hexagonal MoC, by Mo vacancies", "series": ["Guests in hexagonal MoC, on the Mo site", "Ti in conducting carbides, on a metal's site"], "method": "Plane-wave PAW DFT in our DFT code, in a neutral periodic cell of the ideal crystal, of fixed size, at 0 K, with no zero-point energy or spin–orbit coupling. The learned potential PET-OMat-S 1.0 proposed starting structures, and gives none of the values. r²SCAN relaxed them with quicker settings: a 2×2×2 k-mesh, a smearing of 0.2 eV, coarser grids, larger cores for a host's late metals, and plane waves that fade out around 390 eV. r²SCAN's energies are single points at those structures, on a 6×6×6 mesh (interpolated from a coarser one) with that cutoff at 450 eV and a search for lower electronic and magnetic states, and are extrapolated from a smearing of 0.1 eV to none. PBEsol, RPBE and optB86b-vdW gave single points on the coarse mesh, with spin only where r²SCAN has moments and with those structures stretched to each one's own lattice, and take r²SCAN's correction for the mesh. HSE06 did likewise at r²SCAN's lattice, for r²SCAN's lowest form and highest saddle alone, though a hybrid on so coarse a mesh is unreliable in a conductor.", "search": "The potential found 30 forms and tried 119 paths between them. r²SCAN then made 16 relaxations, screened the saddles that could matter by single points, and made 8 climbing-image elastic bands, from bent starts. No saddle's vibrations were calculated. The search allows one vacancy, within 5.1 Å of the guest, and at most one host atom on a wrong site, so it leaves out clusters of vacancies. This is diffusion through the perfect lattice, while in a real film grain boundaries are often much faster.", "definitions": "The migration barrier is the highest saddle of the lowest path found on which the guest can travel without end, over the defect's lowest form. The pair has to travel as a whole, so the vacancy must also get round the guest, or leave it and come back. A binding energy is positive where the two attract. The activation energies are the highest saddle over the lone guest on its site, with and without the cost of making the vacancy, and hold at low temperature while few guests are paired. But where a vacancy costs less than the binding energy, most guests on these sites are paired in equilibrium, so the one with equilibrium vacancies counts from the pair, and equals the migration barrier. Clusters aren't allowed for. A guest that prefers another sort of site has to pay that difference too. A removed host atom goes to a reservoir at either of two limits. Each is where the host meets that pure element (body-centred cubic Mo; diamond) or, if that comes first, where the other element's vacancies cost nothing. Each method has its own limits, which are named as in r²SCAN. These are outer bounds, which ignore antisites, the host's other compounds and any that the guest would form. A relaxation volume is by how much the defect would swell the crystal at a fixed shape (which the bulk modulus also assumes), and directions are on the conventional cell's three axes.", "known_errors": "Against measurements, the main method's activation energies with equilibrium vacancies, taken at a pure element's chemical potential or midway between the two and not at these records' narrower limits, were 51% off on average (2.25 eV, and at worst 101% too high, for Mo in MoSi₂) for 10 cases in TiC, ZrC, NbC, NiAl, MoSi₂, TiSi₂, CoSi₂ and TiN, and 9 were too high. That misses our mark for the values. The other functionals erred alike. The cell's size and the search's limits explain a part. The rest, which wasn't tested, is probably that real samples are off stoichiometry, and diffuse by clusters of defects or along boundaries. So diffusion in a real film may be many decades faster. The barrier wasn't checked apart from the other terms. In tests, a final mesh 1.6 times as dense moved 9 barriers by 0.01 eV on average (0.4% of their size, and 0.03 eV at most), and 21 vacancies' formation energies by 0.03 eV on average (1.4% of their size, and 0.13 eV at most). Cells of twice the size moved 14 barriers by 0.09 eV on average (3.0% of their size, and 0.39 eV at most), and 12 vacancies' formation energies by 0.07 eV on average (2.3% of their size, and 0.29 eV at most). VASP in our DFT code's place moved 7 barriers by 0.01 eV on average (0.3% of their size, and 0.02 eV at most), and 4 vacancies' formation energies by 0.01 eV on average (0.3% of their size, and 0.02 eV at most). The search can miss a lower path or form. Of 53 routes that a test searched again, twice as hard and with other potentials, 4 ended with a saddle or a resting form over 0.1 eV lower, and 2 with one that much higher, by up to 23% of the barrier. Binding energies are less sure in proportion. The denser mesh moved 7 of them by 0.03 eV on average (9% of their size, and 0.06 eV at most), and the larger cells moved 10 by 0.04 eV (10%, and 0.14 eV at most).", "host": {"name": "hexagonal MoC", "structure": "WC type", "space_group": "P-6m2 (187)", "r²SCAN lattice constants, Å": [2.912, 2.912, 2.817], "r²SCAN bulk modulus, GPa": 365, "supercell": "128 sites, at least 11.27 Å from their images", "formation energy, eV per atom": {"r²SCAN": -0.21, "PBEsol": -0.23, "RPBE": -0.18, "optB86b-vdW": -0.23}, "r²SCAN mean Bader charges, e": {"Mo": 1.34, "C": -1.34}, "r²SCAN chemical potentials, in eV from the pure elements'": {"Mo-rich": {"Mo": 0.0, "C": -0.43}, "C-rich": {"Mo": -0.43, "C": 0.0}}}, "values": {"migration barrier, eV": {"r²SCAN": 3.01, "PBEsol": 3.14, "RPBE": 2.93, "optB86b-vdW": 3.05, "HSE06": 3.08}, "vacancy's formation energy, eV": {"against pure Mo": {"r²SCAN": 5.99, "PBEsol": 6.28, "RPBE": 5.59, "optB86b-vdW": 6.09}, "Mo-rich": {"r²SCAN": 5.99, "PBEsol": 6.28, "RPBE": 5.59, "optB86b-vdW": 6.09}, "C-rich": {"r²SCAN": 5.56, "PBEsol": 5.83, "RPBE": 5.22, "optB86b-vdW": 5.64}}, "activation energy with equilibrium vacancies, eV": {"Mo-rich": {"r²SCAN": 8.68, "PBEsol": 9.14, "RPBE": 8.23, "optB86b-vdW": 8.87}, "C-rich": {"r²SCAN": 8.25, "PBEsol": 8.69, "RPBE": 7.86, "optB86b-vdW": 8.42}}, "binding energy of the lowest pair, eV": {"r²SCAN": 0.32, "PBEsol": 0.28, "RPBE": 0.29, "optB86b-vdW": 0.27}, "activation energy at a fixed concentration of vacancies, eV": {"r²SCAN": 2.69, "PBEsol": 2.86, "RPBE": 2.65, "optB86b-vdW": 2.78}, "r²SCAN binding energy of a pair 5.04 Å apart, partly with the quicker settings, eV": 0.08, "the path's highest hop that moves the guest": {"in which": "the guest moves 2.84 Å", "its top over the lowest pair, eV": {"r²SCAN": 1.74, "PBEsol": 1.84, "RPBE": 1.7, "optB86b-vdW": 1.81}}, "directions": "That barrier is for travel within the (0 0 1) plane or any equivalent. A vacancy that goes further than 5.1 Å from the guest wasn't tried, and might open more directions at that barrier.", "migration barrier in all three dimensions (an upper bound), eV": {"r²SCAN": 3.34, "PBEsol": 3.42, "RPBE": 3.19, "optB86b-vdW": 3.33}, "agreement": "r²SCAN, PBEsol, RPBE and optB86b-vdW put the migration barrier from 2.93 to 3.14 eV, a spread of 7% of r²SCAN's value."}, "rates": {"about": "Each is log₁₀ of a rate in s⁻¹, as ν exp(−E/kT) with that functional's energy. ν is 4.3 THz, the frequency in a sine-shaped well of the limiting hop's r²SCAN height, length and mass. That leaves out the entropy and the number of equivalent hops, which can add two or more decades, and an error of 0.1 eV is 0.75 decades at 400 °C.", "one pair's passages over the highest saddle": {"100 °C": {"r²SCAN": -28.0, "PBEsol": -29.7, "RPBE": -27.0, "optB86b-vdW": -28.6}, "400 °C": {"r²SCAN": -9.9, "PBEsol": -10.8, "RPBE": -9.3, "optB86b-vdW": -10.2}, "800 °C": {"r²SCAN": -1.5, "PBEsol": -2.1, "RPBE": -1.1, "optB86b-vdW": -1.7}}}, "the lowest form, in r²SCAN": {"form": "The guest is on a site of Mo, 0.05 Å from its centre. Empty site: Mo (2.9 Å from the guest).", "guest's nearest atoms' distances, Å": {"C": [2.18, 2.18, 2.22, 2.22, 2.24, 2.24], "Mo": [2.8, 2.8, 2.82]}, "guest's Bader charge, e": 1.68, "guest's Bader volume, Å³": 8.3, "guest's moment, μB": 0.0, "relaxation volume, Å³": -1.7, "atoms around the guest (x y z from it, Å)": "C 1.43 -0.71 -1.48; C 1.43 -0.71 1.48; C -0.05 1.70 -1.43; C -0.05 1.70 1.43; C -1.52 -0.84 -1.42; C -1.52 -0.84 1.42; Mo -0.05 0.01 -2.80; Mo -0.05 0.01 2.80; Mo 2.82 0.00 0.00; Mo 1.41 2.53 0.00; Mo -1.50 -2.53 0.00; Mo -1.51 2.54 0.00; Mo -2.96 0.01 0.00"}, "the highest saddle, in r²SCAN": {"on a hop in which": "an atom of Mo moves 2.86 Å", "that atom's nearest atoms' distances, Å": {"C": [1.95, 1.95, 2.45, 2.45, 2.45, 2.45], "Mo": [2.45]}, "guest's nearest atoms' distances, Å": {"C": [2.17, 2.17, 2.23, 2.23, 2.24, 2.24], "Mo": [2.8, 2.8]}, "guest's Bader charge, e": 1.68, "guest's Bader volume, Å³": 8.3, "guest's moment, μB": 0.0, "relaxation volume, Å³": 0.8, "atoms around the guest (x y z from it, Å)": "C -1.43 -0.67 -1.49; C -1.43 -0.67 1.49; C 0.04 1.71 -1.43; C 0.04 1.71 1.43; C 1.54 -0.80 -1.42; C 1.54 -0.80 1.42; Mo 0.05 0.04 -2.80; Mo 0.05 0.04 2.80; Mo -2.83 0.03 0.00; Mo -1.42 2.55 0.00; Mo 1.48 2.51 0.00; Mo 1.57 -2.47 0.00; Mo 2.98 0.04 0.00"}, "path": {"about": "Energies here are r²SCAN's with the quicker settings, over form A, which is the lowest with the final ones. These hops can be repeated without end, and each round advances the guest by 2.52 Å along [1 -1 0] on average.", "forms": {"A": {"energy, eV": 0.0, "form": "The guest is on a site of Mo, 0.05 Å from its centre. Empty site: Mo (2.9 Å from the guest)."}, "B": {"energy, eV": 0.25, "form": "The guest is on a site of Mo, 0.01 Å from its centre. Empty site: Mo (5.0 Å from the guest)."}}, "hops": [{"from": "A", "to": "B", "in which": "an atom of Mo moves 2.86 Å", "top, eV": 3.03}, {"from": "B", "to": "A", "in which": "an atom of Mo moves 2.86 Å", "top, eV": 3.03}, {"from": "A", "to": "A", "in which": "an atom of Mo moves 2.84 Å", "top, eV": 2.78}, {"from": "A", "to": "A", "in which": "the guest moves 2.84 Å", "top, eV": 1.74}]}, "run_times": ["r²SCAN relaxation of the perfect supercell, in our DFT code (128 atoms): 54 s on 16 vCPUs (AMD EPYC).", "r²SCAN single points at the full cutoff, on the fine mesh with a search for lower electronic states, and on the coarse mesh, in our DFT code, 2 runs (127 to 128 atoms): 450 to 935 s each on 16 vCPUs (AMD EPYC, Intel Xeon).", "single points in PBEsol, RPBE, optB86b-vdW, in our DFT code, 2 runs (127 to 128 atoms): 96 to 112 s each on 8 vCPUs (AMD EPYC).", "relaxations of a reference crystal or molecule in each functional, in our DFT code, 8 runs (1 to 8 atoms): 5 to 15 s each on 8 vCPUs (AMD EPYC).", "a search for forms and paths with the learned potential PET-OMat-S 1.0, which only proposes structures (127 atoms): 1,105 s on 8 vCPUs (AMD EPYC).", "a stretch of the search for the lowest path, which is many r²SCAN relaxations and elastic bands, in our DFT code (127 atoms): 152 s on one H100.", "r²SCAN single points at the full cutoff, on the fine mesh with a search for lower electronic states, and on the coarse mesh, in our DFT code, 7 runs (127 to 128 atoms): 30 to 38 s each on one H100.", "single points in PBEsol, RPBE, optB86b-vdW, in our DFT code, 2 runs (127 to 128 atoms): 14 to 35 s each on one H100.", "single points in HSE06, in our DFT code (127 atoms): 47 s on one H100.", "a search for single sites' forms with the learned potential PET-OMat-S 1.0, which only proposes structures, 2 runs (127 to 128 atoms): 97 to 419 s each on 4 vCPUs (AMD EPYC).", "r²SCAN relaxations of one site, in our DFT code, 2 runs (127 to 128 atoms): 248 to 503 s each on 8 vCPUs (AMD EPYC, Intel Xeon)."]}